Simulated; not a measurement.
{"material": "amorphous SiO₂/largely crystalline HfO₂ with an oxide layer of 50% Be and 50% Tm", "family": "dipole layers between amorphous silica and largely crystalline hafnia", "design": {"dopant": "Be", "codopant": "Tm", "share": 50}, "added_cations_1e14_per_cm2": {"Be": 3.63, "Tm": 3.63}, "method": "Learned potentials made this structure. NEP89 quenched the two films, and PET-MAD relaxed them, and then, with every mass set to 25 u, melted the middle of the stack at 5000 K, held it at 3200 K for 4.5 ps, cooled it to 1400 K in 9 ps and then to 100 K, and relaxed it. r²SCAN in our DFT code at 500 eV (PAW, Γ point, dipole correction) then relaxed it for up to 12 steps, towards 0.12 eV/Å. Atoms tagged 0 stayed where the potentials put them, and those tagged 2 moved as one body. The undoped stacks' and crystalline oxides' values were calculated beforehand in our DFT code, with the same PAW files. A threshold shift is the vacuum step of a blank, which is the same stack with a layer of HfO₂, less this stack's. The learned potential is poor for open 4f shells, so it melted Lu in place of Tm, and only the DFT relaxation tells the two apart. There Tm is trivalent, with its 4f electrons held in the core, so their levels are left out of the gap.", "check_against_measurements": "This method missed its check: for six elements, differences between mean shifts were 0.32 V off, where 0.25 was allowed and predicting no change gives 0.44. That supports a large change's direction, and not its size. The other quantities are unchecked. No measured shift was compared for Be. No measured shift was compared for Tm.", "limits": "There is no silicon channel, gate metal or fixed charge, and the layer was put at the interface by hand. The potentials have no explicit long-range electrostatics. PET-MAD's energies favour large dipoles more than r²SCAN's do, so it probably exaggerates differences between layers. The slab's free faces can set its gap. The melt's height is fixed by an assumed volume for each oxide, which the added thickness mostly repeats.", "note": "This is one small glass. Its step scatters from glass to glass by 0.6 to 1.2 V, depending on the layer, so only the mean of many is a prediction. A state's shares are as our DFT code divides it among the atoms, and another division would give other shares.", "caution": "Some of these results are doubtful; see the notes after them.", "zero_of_the_shifts": "The blank only adds HfO₂ to HfO₂, which should shift nothing, yet its vacuum step lies 0.26 ± 0.05 V from that of the stack with no layer, for an unknown cause. So the zero of these shifts is unsure by about that much, and those from the blank were mostly more negative than the measured ones. This layer's mean shift is negative from the blank and positive from the stack with no layer, so the calculation doesn't show which way it moves a threshold.", "threshold_shift_of_all_cells_V": {"mean": -0.06, "standard_error": 0.083, "cells": 127, "mean_from_the_stack_with_no_layer": 0.203}, "r2SCAN": {"vacuum_step_hafnia_less_silica_eV": -0.093, "slab_gap_eV": 3.729, "highest_filled_state_shares": {"O": 0.95, "Si": 0.0, "Hf": 0.05, "Tm": 0.0, "Be": 0.0}, "lowest_empty_state_shares": {"O": 0.37, "Si": 0.0, "Hf": 0.62, "Tm": 0.01, "Be": 0.0}, "threshold_shift_V": -1.729, "largest_force_left_eV_per_angstrom": 0.054, "dopants": {"Be": {"effective_coordination_number": 3.08, "oxygen_bond_angstrom": 1.566, "share_of_its_oxygens_on_Si": 0.17, "share_of_its_oxygens_on_Hf": 0.83}, "Tm": {"effective_coordination_number": 5.57, "oxygen_bond_angstrom": 2.245, "share_of_its_oxygens_on_Si": 0.3, "share_of_its_oxygens_on_Hf": 0.8}}, "Si_O_Si_bridges": 45, "oxygens_on_one_Si": 6, "O_O_bonds": 0}, "structure_from_the_learned_potentials": {"cell_angstrom": [10.5, 10.5, 28.0], "elements": "O O Si O O O O O O Si Si Si Si O O Si O Si O O O Si Si O O Si O O Si O O O O Si O Si Si O O Si O O O O O O O O Si O O O Si O O O O Si Si Si Si O Si Si O O O O O Si O O Hf O O Hf O Hf Hf O O O Hf Hf O O Hf O Hf O Hf O O O Hf O Hf O O O O O Hf O O O O O O O O O O O O O O O O Hf O O Hf Hf O O O Hf O O Hf Hf O O O Hf O O Hf Hf O Hf Hf Hf Tm Be Be Tm O Tm O O O O O O Be O O Tm Be O", "tags": "110010010100100011101110111010101001111001101001011001010110000100111010212121212121211122222212111112212222111211112111111211222211222212212122111111111111111111", "positions_angstrom": [[0.452, 3.457, 12.243], [4.28, 8.54, 9.675], [0.344, 5.976, 5.997], [9.718, 9.804, 5.186], [4.423, 2.485, 10.196], [4.152, 6.838, 7.684], [7.251, 0.693, 5.07], [9.482, 4.823, 10.652], [0.529, 8.757, 7.304], [6.79, 10.195, 11.191], [0.458, 9.596, 8.676], [3.5, 6.407, 6.257], [5.65, 5.26, 11.685], [6.832, 5.11, 6.547], [0.654, 3.058, 7.729], [5.507, 4.121, 6.416], [6.844, 10.327, 9.564], [9.497, 8.908, 11.187], [7.876, 5.819, 8.889], [6.113, 8.684, 7.69], [1.948, 2.295, 9.873], [5.351, 3.584, 9.5], [8.428, 5.991, 10.395], [4.323, 5.068, 5.8], [0.234, 9.039, 12.227], [1.618, 8.639, 13.013], [2.84, 2.36, 12.354], [5.189, 3.599, 7.924], [0.632, 2.082, 9.002], [5.562, 2.706, 5.544], [7.166, 5.938, 11.49], [8.28, 10.356, 7.273], [6.434, 1.169, 11.808], [6.818, 10.139, 7.956], [4.544, 0.043, 5.154], [3.128, 1.82, 10.846], [1.622, 3.035, 13.246], [5.764, 9.168, 11.823], [9.715, 9.365, 9.648], [5.759, 1.071, 5.707], [3.595, 9.379, 7.304], [4.867, 6.004, 12.821], [6.848, 3.164, 10.026], [9.48, 6.137, 6.927], [3.33, 0.24, 10.868], [8.721, 3.647, 7.277], [3.735, 7.748, 5.295], [1.739, 9.131, 9.551], [0.486, 8.895, 5.67], [9.905, 2.328, 10.028], [9.097, 7.336, 10.976], [1.92, 6.02, 6.475], [4.563, 8.34, 8.108], [8.413, 2.87, 12.114], [1.916, 9.595, 5.226], [5.044, 5.035, 10.2], [0.292, 7.362, 5.101], [3.048, 9.194, 10.491], [6.902, 2.671, 11.598], [8.717, 0.44, 5.802], [3.476, 9.358, 5.676], [0.119, 4.393, 5.518], [10.071, 3.192, 6.513], [9.697, 3.35, 11.269], [9.642, 1.796, 5.8], [0.574, 0.648, 8.3], [2.744, 8.393, 11.854], [2.275, 9.777, 14.046], [5.912, 3.746, 12.369], [8.234, 5.179, 7.414], [8.304, 9.841, 11.704], [5.866, 0.78, 7.303], [6.603, 5.854, 21.403], [4.067, 6.145, 15.578], [4.854, 6.967, 21.112], [7.24, 8.344, 15.503], [6.602, 4.481, 22.875], [3.913, 6.106, 17.606], [1.356, 3.19, 22.503], [7.349, 7.847, 13.5], [3.105, 4.481, 22.874], [9.831, 6.461, 16.582], [8.355, 8.44, 22.499], [1.442, 1.241, 18.622], [1.357, 9.695, 20.917], [9.13, 8.408, 18.315], [8.542, 6.427, 18.314], [10.161, 5.682, 19.264], [3.103, 5.854, 21.401], [3.104, 9.731, 22.875], [10.104, 0.607, 21.399], [10.104, 4.483, 22.876], [3.105, 2.04, 22.93], [6.605, 7.29, 22.928], [10.498, 8.521, 16.739], [1.356, 4.445, 20.92], [2.854, 1.017, 15.187], [1.776, 7.657, 16.557], [4.289, 2.335, 14.951], [5.17, 1.694, 17.351], [2.157, 5.005, 17.019], [8.353, 4.445, 20.92], [8.355, 3.19, 22.503], [1.91, 1.845, 16.731], [10.104, 2.042, 22.927], [3.104, 7.29, 22.926], [4.854, 1.718, 21.113], [10.104, 7.293, 22.927], [6.656, 3.128, 19.345], [3.684, 10.165, 16.378], [9.9, 3.91, 15.522], [8.353, 9.695, 20.915], [6.788, 9.578, 17.14], [9.911, 0.844, 19.382], [3.354, 0.56, 19.146], [2.673, 3.0, 19.059], [8.354, 6.969, 21.112], [2.905, 5.861, 19.314], [6.798, 5.978, 19.245], [4.686, 2.674, 19.009], [4.473, 8.052, 17.706], [5.038, 4.456, 17.951], [8.617, 2.801, 19.016], [6.604, 0.604, 21.403], [6.508, 0.344, 19.309], [0.121, 2.981, 18.28], [10.104, 9.733, 22.869], [1.356, 8.44, 22.499], [4.854, 9.692, 20.918], [1.356, 1.722, 21.112], [8.23, 10.242, 18.522], [1.385, 4.59, 18.791], [4.855, 4.443, 20.918], [6.605, 2.04, 22.929], [6.605, 9.731, 22.874], [4.855, 8.438, 22.502], [8.116, 4.395, 17.777], [8.354, 1.721, 21.112], [3.104, 0.604, 21.404], [8.085, 4.798, 15.615], [1.354, 6.97, 21.111], [4.901, 9.999, 18.001], [10.103, 5.855, 21.404], [4.855, 3.189, 22.501], [10.309, 1.989, 16.141], [5.455, 2.507, 16.019], [5.98, 8.526, 13.17], [4.477, 4.499, 14.336], [5.44, 8.813, 14.611], [3.46, 8.241, 15.312], [2.25, 4.288, 14.043], [8.378, 5.497, 13.849], [8.434, 1.524, 17.466], [1.543, 7.34, 13.953], [0.473, 10.406, 17.284], [6.375, 3.693, 15.478], [6.535, 4.574, 18.563], [1.119, 1.864, 14.272], [9.098, 9.107, 15.474], [1.027, 5.712, 15.366], [7.774, 6.523, 12.987], [7.278, 6.594, 16.459]]}, "structure_after_r2SCAN": {"cell_angstrom": [10.5, 10.5, 28.0], "elements": "O O Si O O O O O O Si Si Si Si O O Si O Si O O O Si Si O O Si O O Si O O O O Si O Si Si O O Si O O O O O O O O Si O O O Si O O O O Si Si Si Si O Si Si O O O O O Si O O Hf O O Hf O Hf Hf O O O Hf Hf O O Hf O Hf O Hf O O O Hf O Hf O O O O O Hf O O O O O O O O O O O O O O O O Hf O O Hf Hf O O O Hf O O Hf Hf O O O Hf O O Hf Hf O Hf Hf Hf Tm Be Be Tm O Tm O O O O O O Be O O Tm Be O", "tags": "110010010100100011101110111010101001111001101001011001010110000100111010212121212121211122222212111112212222111211112111111211222211222212212122111111111111111111", "positions_angstrom": [[0.449, 3.349, 12.255], [4.282, 8.528, 9.67], [0.344, 5.976, 5.997], [9.718, 9.804, 5.186], [4.459, 2.329, 10.122], [4.152, 6.838, 7.684], [7.251, 0.693, 5.07], [9.462, 4.76, 10.695], [0.529, 8.757, 7.304], [6.788, 10.112, 11.192], [0.458, 9.596, 8.676], [3.5, 6.407, 6.257], [5.626, 5.149, 11.697], [6.832, 5.11, 6.547], [0.654, 3.058, 7.729], [5.507, 4.121, 6.416], [6.844, 10.301, 9.564], [9.482, 8.831, 11.173], [7.868, 5.763, 8.895], [6.113, 8.684, 7.69], [1.976, 2.257, 9.846], [5.356, 3.492, 9.495], [8.403, 5.916, 10.408], [4.323, 5.068, 5.8], [0.215, 8.906, 12.215], [1.596, 8.437, 12.975], [2.885, 2.336, 12.302], [5.189, 3.599, 7.924], [0.645, 2.077, 8.999], [5.562, 2.706, 5.544], [7.139, 5.826, 11.487], [8.28, 10.356, 7.273], [6.414, 1.075, 11.821], [6.818, 10.139, 7.956], [4.544, 0.043, 5.154], [3.145, 1.746, 10.816], [1.626, 2.864, 13.231], [5.782, 9.062, 11.813], [9.723, 9.328, 9.646], [5.759, 1.071, 5.707], [3.595, 9.379, 7.304], [4.841, 5.86, 12.846], [6.855, 3.076, 10.018], [9.48, 6.137, 6.927], [3.285, 0.163, 10.921], [8.721, 3.647, 7.277], [3.735, 7.748, 5.295], [1.746, 9.11, 9.518], [0.486, 8.895, 5.67], [9.916, 2.296, 10.018], [9.054, 7.279, 10.926], [1.92, 6.02, 6.475], [4.563, 8.34, 8.108], [8.414, 2.744, 12.105], [1.916, 9.595, 5.226], [5.008, 4.916, 10.22], [0.292, 7.362, 5.101], [3.027, 9.127, 10.491], [6.902, 2.565, 11.587], [8.717, 0.44, 5.802], [3.476, 9.358, 5.676], [0.119, 4.393, 5.518], [10.071, 3.192, 6.513], [9.693, 3.279, 11.286], [9.642, 1.796, 5.8], [0.574, 0.648, 8.3], [2.71, 8.246, 11.793], [2.247, 9.548, 14.021], [5.906, 3.629, 12.357], [8.234, 5.179, 7.414], [8.308, 9.786, 11.695], [5.866, 0.78, 7.303], [6.519, 5.507, 21.364], [4.004, 5.868, 15.567], [4.77, 6.62, 21.073], [7.188, 8.077, 15.496], [6.518, 4.134, 22.836], [3.84, 5.799, 17.586], [1.272, 2.843, 22.464], [7.376, 7.71, 13.458], [3.021, 4.134, 22.835], [9.747, 6.157, 16.58], [8.271, 8.094, 22.46], [1.36, 0.933, 18.602], [1.273, 9.349, 20.877], [9.045, 8.108, 18.33], [8.456, 6.137, 18.327], [10.071, 5.344, 19.233], [3.019, 5.507, 21.362], [3.02, 9.384, 22.836], [10.02, 0.26, 21.36], [10.02, 4.137, 22.837], [3.02, 1.693, 22.891], [6.52, 6.943, 22.889], [10.423, 8.221, 16.768], [1.272, 4.098, 20.88], [2.83, 0.759, 15.175], [1.685, 7.371, 16.474], [4.254, 2.08, 14.926], [5.102, 1.423, 17.323], [2.076, 4.733, 16.99], [8.268, 4.098, 20.881], [8.271, 2.843, 22.464], [1.833, 1.522, 16.693], [10.02, 1.695, 22.888], [3.019, 6.943, 22.887], [4.77, 1.372, 21.074], [10.02, 6.946, 22.888], [6.583, 2.831, 19.302], [3.656, 9.888, 16.336], [9.842, 3.639, 15.475], [8.269, 9.348, 20.876], [6.702, 9.278, 17.111], [9.825, 0.54, 19.348], [3.265, 0.236, 19.108], [2.592, 2.69, 19.017], [8.27, 6.623, 21.072], [2.817, 5.55, 19.282], [6.699, 5.658, 19.211], [4.613, 2.38, 18.992], [4.373, 7.761, 17.658], [4.957, 4.153, 17.919], [8.536, 2.508, 18.975], [6.52, 0.258, 21.364], [6.435, 0.041, 19.27], [0.042, 2.669, 18.215], [10.02, 9.386, 22.83], [1.271, 8.094, 22.46], [4.77, 9.345, 20.879], [1.272, 1.375, 21.073], [8.151, 9.952, 18.473], [1.307, 4.272, 18.748], [4.771, 4.096, 20.878], [6.521, 1.693, 22.89], [6.521, 9.384, 22.835], [4.771, 8.091, 22.462], [8.038, 4.106, 17.745], [8.27, 1.374, 21.072], [3.02, 0.258, 21.364], [8.046, 4.547, 15.607], [1.27, 6.623, 21.072], [4.816, 9.7, 17.977], [10.019, 5.509, 21.364], [4.771, 2.842, 22.462], [10.245, 1.707, 16.086], [5.405, 2.254, 16.008], [6.002, 8.378, 13.146], [4.46, 4.25, 14.311], [5.405, 8.557, 14.574], [3.427, 7.966, 15.285], [2.228, 4.09, 14.073], [8.291, 5.295, 13.847], [8.367, 1.231, 17.413], [1.515, 7.099, 13.852], [0.404, 10.102, 17.287], [6.333, 3.44, 15.467], [6.463, 4.26, 18.508], [1.134, 1.644, 14.191], [9.047, 8.833, 15.511], [0.974, 5.48, 15.332], [7.74, 6.356, 13.0], [7.208, 6.333, 16.448]]}, "notes_on_the_results": {"known_limit": "Where our DFT code holds a lanthanide's 4f shell in the core, it uses pslibrary's PAW files with an added f projector. That projector was set by agreement with VASP, so a repeat in VASP isn't wholly independent. "}, "run_times": ["melt and quench of 2 cells with the learned potential PET-MAD, 64 runs (162 atoms): 2,083 to 5,245 s each on 4 vCPUs (AMD EPYC, Intel Xeon).", "r²SCAN relaxation in our DFT code, 128 runs (162 atoms): 116 to 1,040 s each on 16 vCPUs (AMD EPYC, Intel Xeon).", "HSE06 single point in our DFT code, 4 runs (162 atoms): 441 to 1,067 s each on 16 vCPUs (AMD EPYC, Intel Xeon)."]}